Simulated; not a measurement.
{"formula": "Mg2VNi3Sb3", "space_group": "Cc", "property": "effective masses", "method": {"name": "r²SCAN without spin–orbit coupling or phonons, as the bare bands' conductivity masses, averaged over each edge's carriers at 300 K", "program": "The DFT code and BoltzTraP2 26.3.1", "known_error": "We have no test on the edges of a gap that may lie between d levels, whose masses depend strongly on the functional."}, "notes": ["A carrier's mass is the harmonic mean over directions.", "The distance to the next band is the least at one k-point, among the states within 0.1 eV of the edge.", "Coordinates of k are in the reciprocal axes of the conventional cell."], "caution": "The crystal's structure or ground state is in some doubt; see the notes after the results.", "structure": {"cell": {"a": 7.28, "b": 12.596, "c": 7.276, "beta": 109.42}, "sites": [["Mg", "4a", 0, 0.0834, 0], ["Mg", "4a", 0.0065, 0.2497, 0.5001], ["V", "4a", 0.0076, 0.4165, 0.0053], ["Ni", "4a", 0.3564, 0.4161, 0.1193], ["Ni", "4a", 0.3884, 0.2377, 0.6196], ["Ni", "4a", 0.3913, 0.0743, 0.1388], ["Sb", "4a", 0.2506, 0.0823, 0.7566], ["Sb", "4a", 0.2551, 0.4137, 0.7485], ["Sb", "4a", 0.2571, 0.2462, 0.2502]], "relaxed_in": "r²SCAN", "starting_structure": "a calculated one from the Open Quantum Materials Database"}, "values": {"electron_mass_mₑ": 2.5, "electron_masses_by_direction_mₑ": {"at 2° from [101]": 2.3, "along b": 2.5, "at 2° from [10−1]": 2.6}, "electron_density_of_states_mass_mₑ": 3.5, "effective_density_of_conduction_states_at_300_K_per_cm3": 1.7e+20, "conduction_bottom_at": "zone-boundary point k = (0, 1, 0)", "distance_to_the_next_conduction_band_eV": 0.0, "hole_mass_mₑ": 0.78, "hole_masses_by_direction_mₑ": {"at 3° from [101]": 0.45, "along b": 0.81, "at 3° from [10−1]": 2.7}, "hole_density_of_states_mass_mₑ": 1.0, "effective_density_of_valence_states_at_300_K_per_cm3": 2.5e+19, "valence_top_at": "zone-boundary point k = (0, 1, 0)", "distance_to_the_next_valence_band_eV": 0.22}, "ground_state": {"method": "r²SCAN", "program": "dft", "energy_above_hull_meV_per_atom": 0, "magnetic_order": "none"}, "notes_on_the_results": {"notes": ["The remaining notes are on the crystal's structure and ground state.", "Without spin–orbit coupling, a narrow gap in r²SCAN of a compound of Sb, Te, Hg or Tl can be too wide as well as too narrow."]}, "run_times": {"this_property": ["r²SCAN single point with band energies, 5 runs (18 atoms, 84 k-points): from 26 s (bands at 60 k-points) to 85 s (bands at 320 k-points) on 16 vCPUs (AMD EPYC), summing to 5.5 min.", "BoltzTraP2, band interpolation and Boltzmann transport (18 atoms, 10 bands, 580 irreducible k-points): 7 s on 4 vCPUs (Intel Xeon).", "Together these used 89 vCPU-minutes."]}}